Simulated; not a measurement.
{"formula": "Hf2Ti3Cu2", "space_group": "R3m", "property": "electric field gradients and quadrupole couplings", "method": {"name": "r²SCAN", "program": "dft", "known_error": "In our tests on 74 crystals, none a known magnet or with a U, 83 quadrupole couplings lay typically 10% from the measured ones, but small ones can be far off, and in four salts with nearly degenerate d orbitals Fe's Mössbauer splittings were mostly 1.6 to 3 times too large."}, "notes": ["The gradients are for atoms at rest. Vzz is the tensor's principal value of largest size. A coupling is the size of eQVzz/h, for the isotope's tabulated quadrupole moment Q (Stone, IAEA, INDC(NDS)-0833, 2021). A site's number counts its element's sites in the structure's order.", "Spin–orbit coupling is left out, which can move the gradients at and beside Hf. In our tests it moved some heavy elements' by next to nothing, and Bi's in Bi₂Se₃ by over half.", "The gradients are those of the magnetic state, whose order, uneven filling of the orbitals or slight distortion can give a site a gradient or an asymmetry that the structure's symmetry forbids. Where it makes a site's atoms differ, the largest is given. An NQR line leaves out the hyperfine field of that order, which would split it.", "The remaining notes are on the crystal's structure and ground state.", "r²SCAN can give a metal moments that are too large, or that the real one lacks, and can choose the wrong order."], "values": {"sites": {"Hf1": {"Vzz_1e21_V_per_m2": 6.48, "asymmetry": 0.0, "isotope": "177Hf", "quadrupole_coupling_size_MHz": 528, "highest_NQR_line_MHz": 113}, "Hf2": {"Vzz_1e21_V_per_m2": -11.2, "asymmetry": 0.0, "isotope": "177Hf", "quadrupole_coupling_size_MHz": 916, "highest_NQR_line_MHz": 196}, "Ti1": {"Vzz_1e21_V_per_m2": -1.47, "asymmetry": 0.0, "isotope": "49Ti", "quadrupole_coupling_size_MHz": 8.79, "highest_NQR_line_MHz": 1.88}, "Ti2": {"Vzz_1e21_V_per_m2": -0.14, "asymmetry": 0.0, "isotope": "49Ti", "quadrupole_coupling_size_MHz": 0.848, "highest_NQR_line_MHz": 0.182}, "Ti3": {"Vzz_1e21_V_per_m2": -1.47, "asymmetry": 0.0, "isotope": "49Ti", "quadrupole_coupling_size_MHz": 8.75, "highest_NQR_line_MHz": 1.88}, "Cu1": {"Vzz_1e21_V_per_m2": 0.56, "asymmetry": 0.0, "Vzz_axis": "along c (along its bonds to Hf and Ti)", "isotope": "63Cu", "quadrupole_coupling_size_MHz": 2.99, "highest_NQR_line_MHz": 1.5}, "Cu2": {"Vzz_1e21_V_per_m2": -1.51, "asymmetry": 0.0, "Vzz_axis": "along c (towards a neighbouring Ti)", "isotope": "63Cu", "quadrupole_coupling_size_MHz": 8.06, "highest_NQR_line_MHz": 4.03}}}, "structure": {"cell": {"a": 4.558, "c": 19.807}, "sites": [["Hf", "3a", 0, 0, 0], ["Hf", "3a", 0, 0, 0.4317], ["Ti", "3a", 0, 0, 0.1671], ["Ti", "3a", 0, 0, 0.5775], ["Ti", "3a", 0, 0, 0.8485], ["Cu", "3a", 0, 0, 0.2938], ["Cu", "3a", 0, 0, 0.7159]], "relaxed_in": "r²SCAN", "starting_structure": "a calculated one from the Open Quantum Materials Database"}, "ground_state": {"method": "r²SCAN", "program": "dft", "energy_above_hull_meV_per_atom": 87, "magnetic_order": "antiferromagnetic"}, "notes_on_the_results": {"notes": ["By Löwdin's projections, Cu1's d orbitals hold 9.64 electrons, and dxy + dx²−y² − (dxz + dyz)/2 − dz² is +0.02, with z along the axis of Vzz; Cu2's d orbitals hold 9.64 electrons, and dxy + dx²−y² − (dxz + dyz)/2 − dz² is +0.01, with z along the axis of Vzz. These counts move charge from anions to cations, so they compare only between sites with like neighbours, and to about 0.03 electron. A positive imbalance makes Vzz more positive, but uneven p orbitals, which aren't counted, often outweigh it.", "At Hf1, Hf2, Ti1, Ti2 and Ti3, a coarser mesh of k-points may change the gradient by up to a quarter, or by 0.04 × 10²¹ V/m² where it is small."]}, "run_times": {"this_property": ["r²SCAN single point with electric field gradients, 2 runs (14 atoms, spin-polarised): 94 s (432 k-points) and 2.8 min (784 k-points) on 16 vCPUs (Intel Xeon).", "r²SCAN single point (14 atoms, 432 k-points, spin-polarised): 1.9 min on 16 vCPUs (Intel Xeon).", "Together these used 1.7 vCPU-hours."]}}